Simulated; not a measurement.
{"formula": "ScNi4Pt", "space_group": "F-43m", "property": "magnetic moments under pressure", "method": {"name": "r²SCAN, from cells of slightly less and more volume with the shape and atoms relaxed, at 0 K", "program": "dft", "known_error": "In our tests of r²SCAN on three strongly magnetic metals, the net moment's fall with pressure was within 12% of the measured one in two of them, but three times too small in YFe₂, and in 29 crystals whose d ln m/d ln V was 1 or more, another meta-GGA found no magnetic order in half, and typically differed by a factor of two in the rest."}, "notes": ["The values leave out spin–orbit coupling.", "The remaining notes are on the crystal's structure and ground state.", "r²SCAN can give a metal moments that are too large, or that the real one lacks, and can choose the wrong order."], "structure": {"cell": {"a": 6.711}, "sites": [["Sc", "4a", 0, 0, 0], ["Ni", "16e", 0.6237, 0.6237, 0.6237], ["Pt", "4c", 0.25, 0.25, 0.25]], "relaxed_in": "r²SCAN", "starting_structure": "a calculated one from the Alexandria database"}, "values": {"log_moment_slope_with_log_volume": 1.31, "hydrostatic_bulk_modulus_GPa": 193}, "ground_state": {"method": "r²SCAN", "program": "dft", "energy_above_hull_meV_per_atom": 18, "magnetic_order": "ferromagnetic"}, "notes_on_the_results": {"notes": ["With 2% less and more volume (steps of 0.02 in ln V), and the shape and atoms relaxed, in the same magnetic order, the pressure changes by +4.05 and −3.67 GPa, which is a bulk modulus of 193 GPa.", "The integral of the spin density's size, which is 0.45 μB per atom, changes by −2.59% when squeezed and by +2.65% when stretched, so d ln m/d ln V is 1.31. The net moment changes by −0.035 and +0.036 μB per formula unit."]}, "run_times": {"this_property": ["r²SCAN relaxation in a fixed cell, 3 runs (6 atoms, 11×11×11 k-mesh, spin-polarised, 3 steps): 10 to 16 s each on 16 vCPUs (AMD EPYC), summing to 40 s."]}}